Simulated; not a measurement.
{"formula": "La4O4Te3", "space_group": "Amm2", "property": "refractive index and optical absorption", "method": {"name": "r²SCAN by independent particles, moved to HSE06's gap, without excitons, local fields, phonons or spin–orbit coupling", "program": "dft", "known_error": "In our tests on 54 crystals with direct gaps over 1.2 eV, it missed the refractive index measured below the gap by 3% on average, while Abbe numbers were about a quarter too high, and absorption near the edge was often only half the measured."}, "notes": ["If p, d or f levels of Te form a band edge, spin–orbit coupling mixes them, which can shrink the spread between polarisations. r²SCAN misplaces the f levels of La, so the transitions from or to them are unreliable.", "The onsets share the error of HSE06's gap. In our tests on 150 semiconductors to which it gave 1 to 4 eV, HSE06 missed the measured gap by 0.3 eV on average, and was up to about 1 eV too narrow in ionic ones.", "Coordinates of k are in the reciprocal axes of the conventional cell.", "The remaining notes are on the crystal's structure and ground state.", "The gap in r²SCAN is typically 20 to 30% too narrow, by our tests."], "structure": {"cell": {"a": 8.969, "b": 4.198, "c": 13.745}, "sites": [["La", "2a", 0, 0, 0], ["La", "2b", 0.5, 0, 0.0188], ["La", "4c", 0.2382, 0, 0.6682], ["O", "2a", 0, 0, 0.5766], ["O", "2b", 0.5, 0, 0.607], ["O", "4c", 0.2442, 0, 0.083], ["Te", "2a", 0, 0, 0.2975], ["Te", "4c", 0.3407, 0, 0.3543]], "relaxed_in": "r²SCAN", "starting_structure": "a calculated one from the Alexandria database"}, "values": {"refractive_index_at_long_wavelengths": 3.04, "electronic_permittivity": 9.95, "refractive_index_at_589_nm": 2.69, "refractive_index_at_589_nm_by_polarisation": {"along a": 2.82, "along b": 2.66, "along c": 2.6}, "birefringence_at_long_wavelengths": 1.778, "birefringence_at_589_nm": 0.214, "abbe_number": null, "onset_of_direct_absorption_at_1_per_μm_eV": 1.54, "onset_above_band_gap_eV": 0.07, "onset_of_direct_absorption_at_10_per_μm_eV": 1.66, "direct_absorption_at_589_nm_per_μm": 36, "efficiency_of_an_ideal_solar_cell_0.5_μm_thick_by_direct_absorption_percent": 29.5}, "ground_state": {"method": "r²SCAN", "program": "dft", "energy_above_hull_meV_per_atom": 53, "magnetic_order": "none"}, "notes_on_the_results": {"notes": ["Every transition is moved up by 0.29 eV, which makes the least direct gap 1.54 eV, as in HSE06. The band gap in HSE06 is 1.47 eV, and without phonons nothing is absorbed between the two.", "The transition across r²SCAN's least direct gap, at the zone-boundary point k = (0.5, 0, 0), is allowed: its Kane energy 2|p|²/m is 7.21 eV, as a mean over polarisations (22 along a, 0.06 along b and 0.00 along c). That is summed over the 2 transitions within about 0.03 eV of the lowest.", "Some polarisation reaches 1 per μm at 1.54 eV, and at 2.81 eV all of them do, a spread of 1.27 eV. By axis, it is first reached at 1.54 eV along a, 2.81 eV along b and 2.79 eV along c.", "Up to 9 eV, the mean ε₂, smoothed, has peaks of 22 at 1.8 eV and 6.9 at 6.2 eV.", "Light of 589 nm lies above the direct gap, so the index there is the real part of a complex one, which we haven't tested and which can change fast with the wavelength. The mean index doesn't rise from 656 nm to 486, where it is 3.75 and 2.34, so it has no Abbe number.", "The mean indices, the absorption, its onsets and the efficiency are from n and k averaged over the three principal polarisations, whose permittivities are the eigenvalues of the complex tensor. The electronic permittivity is the mean of those eigenvalues in the static limit, and so needn't be the mean index squared. At 589 nm the three polarisations have indices of 2.60, 2.66 and 2.82, and coefficients 4πk/λ of 0.38, 0.15 and 106 per μm. Where the polarisations differ much, a real film or powder can be far from their mean, depending on its grains' size and orientation. Strong transitions at lower photon energies push at least one polarisation's ε₁ near or below zero there. Local fields and those transitions' lifetimes would move and weaken that resonance, so the values at this wavelength are only rough.", "Sunlight (AM1.5G) offers 30.1 mA/cm² above the band gap of 1.47 eV, of which a film 500 nm thick on a mirror, with no reflection at its front, absorbs 27.4 by direct transitions. With only the radiative loss of a perfect absorber with that gap, a film's efficiency would be 29.5%."]}, "run_times": {"this_property": ["HSE06 single point with band energies (11 atoms, 81 k-points, bands at 8 k-points): 47 s on 16 vCPUs (AMD EPYC).", "r²SCAN single point with independent-particle optics, 2 runs (11 atoms, 80 k-points): 29 s (1 k-point for the optics, 65 empty bands) and 30 min (97 empty bands) on 4 vCPUs (AMD EPYC).", "Together these used 2.3 vCPU-hours."]}}